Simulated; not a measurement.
{"formula": "BiNiIrO6", "space_group": "P4_2nm", "property": "lattice thermal conductivity", "of": {"temperature_K": 300}, "method": {"name": "the phonons' Boltzmann equation with three-phonon, four-phonon and isotope scattering but none by spins, and wave-like tunnelling between branches, on forces from r²SCAN+U", "program": "The DFT code, phono3py 4.13 and FourPhonon 1.3, with our own scripts for the force constants", "known_error": "In our test of r²SCAN near 300 K on 44 crystals that are bonded in three dimensions, it lay typically 13% above single crystals' measured values and 50% above polycrystals', and one in ten was off by a factor of 2. None of those was a metal or a magnet, or held hydrogen."}, "notes": ["The conductivity is a mean over directions, for the perfect lattice as it is at 0 K, whether or not that survives to this temperature.", "The force constants were fitted to the forces in 40 randomly displaced supercells, with Born charges found by perturbation theory with PBEsol+U, on the crystal as relaxed in that, with a U of 2.5 eV on Ir and 6.2 eV on Ni.", "The forces are those of the antiferromagnetic state that was calculated, at 0 K. Heat that the spins carry is left out, and so is their scattering of phonons. That scattering would lower the lattice's part, above all where the spins are disordered. In our test at 300 K, MnF₂, MnO and MnTe, and NiO and Fe₂O₃ with a U, came out at 0.7 to 1.4 times their measured conductivities, but Cr₂O₃ at 3.4 times.", "The strongest bonds set the cubic forces' share, which says little of a loosely held atom.", "The carriers' medians are weighted by the heat that each mode carries, and that of the free path needn't be the product of the other two. These medians follow whichever modes still carry the heat, so more scattering can raise them.", "Branches are counted from the lowest at each wavevector.", "The phonons' mesh has 405 wavevectors, and a listed mode's share of the heat is that of all its equivalent wavevectors together. The modes nearest Γ also stand for the longer waves that the mesh misses, so their shares, and those of the lowest frequencies, depend on the mesh.", "Tunnelling between branches is in the conductivity, and is left out of the shares of the heat and of the medians.", "The crystal is taken as perfectly ordered, and any mixing of its elements on one kind of site, as in a solid solution, would usually lower the conductivity, and greatly if their masses differ widely.", "The heat capacity and the diffusivity too are the vibrations' alone.", "Wavevectors q are in the reciprocal axes of the conventional cell.", "The vibrations are calculated without spin–orbit coupling, which can shift them with such heavy atoms.", "The remaining notes are on the crystal's structure and ground state.", "The magnetic orders were compared without spin–orbit coupling, which is strong on Ir, and can change which is lowest.", "r²SCAN+U can choose the wrong magnetic order, or give one to a crystal that really has none."], "caution": "The crystal's structure or ground state is in some doubt; see the notes after the results.", "structure": {"cell": {"a": 4.68, "c": 9.576}, "sites": [["Bi", "2a", 0, 0, 0], ["Ni", "2a", 0, 0, 0.3307], ["Ir", "2a", 0, 0, 0.6668], ["O", "4c", 0.18, 0.18, 0.503], ["O", "4c", 0.1938, 0.1938, 0.8176], ["O", "4c", 0.2079, 0.2079, 0.171]], "relaxed_in": "r²SCAN+U (U = 2.4 eV on Ni)", "starting_structure": "a calculated one from the Alexandria database"}, "values": {"conductivity_W_per_m_K": 11, "conductivity_by_axis_W_per_m_K": {"a": 11, "b": 11, "c": 12}, "isotopically_pure_conductivity_W_per_m_K": 12, "conductivity_in_100_nm_grains_W_per_m_K": 6.4, "conductivity_by_axis_within_one_100_nm_grain_W_per_m_K": {"a": 6.7, "b": 6.7, "c": 6.0}, "frequency_below_which_heat_is_carried_in_100_nm_grains_cm-1": {"50%": 80, "90%": 173}, "percent_of_heat_by_the_lowest_three_branches_in_100_nm_grains": 55, "lattice_thermal_diffusivity_mm2_per_s": 4.2, "isochoric_heat_capacity_MJ_per_m3_K": 2.72, "heat_carriers": {"median_free_path_nm": 73, "median_speed_km_per_s": 2.9, "median_lifetime_ps": 19, "percent_of_heat_capacity_that_carries_half_the_heat": 0.93}, "frequency_below_which_heat_is_carried_cm-1": {"50%": 62, "90%": 132}, "percent_of_heat_by_frequency_cm-1": {"0 to 40": 24, "40 to 60": 24, "60 to 80": 17, "80 to 100": 13, "100 to 120": 9, "120 to 140": 4, "140 to 160": 2, "160 to 180": 2, "over 180": 5}, "percent_of_heat_by_branch": {"1": 29, "2": 21, "3": 19, "4": 6, "5": 11, "6": 3, "7 to 54": 12}, "modes_that_carry_the_most_heat": [{"branch": 3, "at": "q = (1/9, 0, 1/5)", "equivalent_wavevectors": 8, "frequency_cm-1": 59, "speed_km_per_s": 5.6, "lifetime_ps": 28, "percent_of_heat": 4.8}, {"branch": 1, "at": "q = (1/9, 0, 0)", "equivalent_wavevectors": 4, "frequency_cm-1": 24, "speed_km_per_s": 3.0, "lifetime_ps": 150, "percent_of_heat": 4.6}, {"branch": 3, "at": "q = (0, 0, 1/5)", "equivalent_wavevectors": 2, "frequency_cm-1": 46, "speed_km_per_s": 6.5, "lifetime_ps": 61, "percent_of_heat": 3.6}, {"branch": 1, "at": "q = (1/9, 0, 1/5)", "equivalent_wavevectors": 8, "frequency_cm-1": 31, "speed_km_per_s": 2.9, "lifetime_ps": 68, "percent_of_heat": 3.1}, {"branch": 3, "at": "q = (1/9, 0, 0)", "equivalent_wavevectors": 4, "frequency_cm-1": 38, "speed_km_per_s": 4.7, "lifetime_ps": 38, "percent_of_heat": 2.8}, {"branch": 5, "at": "q = (1/9, 0, 2/5)", "equivalent_wavevectors": 8, "frequency_cm-1": 95, "speed_km_per_s": 5.3, "lifetime_ps": 21, "percent_of_heat": 2.5}, {"branch": 2, "at": "q = (1/9, 0, 1/5)", "equivalent_wavevectors": 8, "frequency_cm-1": 39, "speed_km_per_s": 3.6, "lifetime_ps": 32, "percent_of_heat": 2.3}, {"branch": 2, "at": "q = (0, 0, 1/5)", "equivalent_wavevectors": 2, "frequency_cm-1": 21, "speed_km_per_s": 3.0, "lifetime_ps": 180, "percent_of_heat": 2.3}], "heat_capacity_weighted_anharmonic_linewidth_percent_of_frequency": 1.2, "cubic_forces_at_classical_thermal_displacements_percent_of_harmonic": 14, "four_phonon_percent_of_heat_carrying_phonons_scattering": 5, "tunnelling_percent_of_conductivity": 2}, "ground_state": {"method": "r²SCAN+U", "program": "dft", "energy_above_hull_meV_per_atom": 9, "magnetic_order": "antiferromagnetic"}, "notes_on_the_results": {"notes": ["The conductivity would be 5% higher without four-phonon scattering, and unchanged in the relaxation-time approximation.", "Our own correction for the longest sound waves, which phono3py's mesh samples poorly, gives 14% of the conductivity.", "The grains' walls are taken to scatter every phonon. The conductivity in grains includes 0.22 W/(m K) of tunnelling, which was calculated again with the walls' scattering added to the modes' widths. The values by axis within one grain include tunnelling.", "By the fitted force constants, the lowest optical mode at Γ is 73 cm⁻¹, moving the atoms mostly perpendicular to c, with 76% of its kinetic energy on Bi and 17% on Ir; and the lowest mode of the waves that double the cell, at Z, is 47 cm⁻¹, moving the atoms mostly perpendicular to c, with 53% of its kinetic energy on Bi, 29% on Ir and 11% on O. A mode can be low because its atoms are heavy, so these shares needn't show which atom is held most loosely.", "A separate calculation of its harmonic spectrum, by frozen waves, found no imaginary mode at its own wavevectors.", "The remaining notes are on the crystal's structure and ground state.", "The ground state's band edges weren't searched for again with spin–orbit coupling, so its gap with that may be too wide.", "The crystal has moments on Ir, which has no U, and in our tests on such compounds the gap in r²SCAN+U was typically a third of HSE06's."]}, "run_times": {"this_property": ["Drawing of randomly displaced supercells: 4 s on 4 vCPUs (AMD EPYC).", "r²SCAN+U single point, 42 runs (spin-polarised): from 2.8 min (108 atoms, 18 k-points) to 11 min (108 atoms, 48 k-points) on 16 vCPUs (AMD EPYC), summing to 4.5 h.", "r²SCAN+U single point, 2 runs (180 atoms, 48 k-points, spin-polarised): 14 to 16 min each on 32 vCPUs (AMD EPYC).", "PBEsol+U single point, 6 runs (36 atoms, 32 k-points, spin-polarised): 21 to 46 s each on 4 vCPUs (AMD EPYC), summing to 3.1 min.", "PBEsol+U single point, 2 runs (36 atoms, spin-polarised): 19 s (100 k-points) and 21 s (128 k-points) on 16 vCPUs (AMD EPYC).", "PBEsol+U search for the lowest filling of the orbitals (36 atoms, 9 k-points, spin-polarised, light settings): 63 s on 4 vCPUs (AMD EPYC).", "PBEsol+U relaxation (36 atoms, 75 k-points, spin-polarised, 5 steps): 30 s on 16 vCPUs (AMD EPYC).", "PBEsol+U single point with band energies, 2 runs (36 atoms, 100 k-points, spin-polarised): 26 s (bands at 10 k-points) and 41 s (bands at 34 k-points) on 16 vCPUs (AMD EPYC).", "PBEsol+U DFPT permittivity and Born charges with their ground state (36 atoms, 100 k-points, further k-points of its own for the field's response, spin-polarised): 5.0 min on 16 vCPUs (AMD EPYC).", "phono3py and FourPhonon, phonon Boltzmann transport with three-phonon scattering and randomly sampled four-phonon processes, after a fit of force constants to given forces (18 atoms, 405 three-phonon q-points): 2.8 min on 16 vCPUs (AMD EPYC).", "Together these used 91 vCPU-hours."]}}